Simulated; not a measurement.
{"formula": "Na2Hf(OH)6", "space_group": "R-3", "property": "Bader charges", "method": {"name": "r²SCAN+rVV10, with Bader's analysis of the density", "program": "our DFT code", "known_error": "In our tests on over 100 crystals, our DFT code's and VASP's mean charges of an element differed by 0.01 e in the median, and by about 0.3 e at most, in perchlorates, where our DFT code's match a calculation with all the electrons."}, "notes": ["A Bader charge is not an oxidation state: in a salt it's usually smaller, and in an alloy it also counts how the atoms share the space.", "Our own script averages the atoms' charges, and gives any maximum of the density on a bond between two like atoms of a non-metal or metalloid to those atoms.", "The values leave out spin–orbit coupling.", "The remaining notes are on the crystal's structure and ground state.", "The gap in r²SCAN+rVV10 is typically 20 to 30% too narrow, by our tests."], "structure": {"cell": {"a": 5.913, "c": 14.005}, "sites": [["Na", "6c", 0, 0, 0.332], ["Hf", "3a", 0, 0, 0], ["O", "18f", 0.0037, 0.2966, 0.0819], ["H", "18f", -0.0266, 0.7034, 0.8499]], "relaxed_in": "r²SCAN+rVV10", "starting_structure": "a measured one from the Crystallography Open Database"}, "values": {"mean_charges_e": {"Na": 0.88, "Hf": 2.77, "O": -1.34, "H": 0.58}, "mean_basin_volumes_Å3": {"Na": 8.1, "Hf": 10.0, "O": 16.9, "H": 2.3}}, "ground_state": {"method": "r²SCAN+rVV10", "program": "our DFT code", "energy_above_hull_meV_per_atom": 11, "magnetic_order": "none"}, "run_times": {"this_property": ["Our DFT code, r²SCAN+rVV10 single point with Bader charges (15 atoms, 7×7×7 k-mesh): 5 s on 16 vCPUs (AMD EPYC)."]}}